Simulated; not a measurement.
{"formula": "CaMgRh", "space_group": "P-62m", "property": "plasma frequency and Fermi velocity", "method": {"name": "r²SCAN", "program": "The DFT code and BoltzTraP2 26.3.1", "known_error": "In our tests on 28 metals, its plasma frequencies missed the measured ones by 13% in the median and were mostly too high, most of all in the magnets Fe and FeSn, at 1.7 and 2.6 times the measured."}, "notes": ["BoltzTraP2 interpolated the bands from 252 irreducible k-points. The sums over the Fermi surface are at 300 K, without spin–orbit coupling. The plasma frequency is Drude's, unscreened. All electrons are taken to have one mean free path λ, which isn't calculated. Correlations that make electrons heavier are left out."], "structure": {"cell": {"a": 7.134, "c": 4.267}, "sites": [["Ca", "3f", 0.4171, 0, 0], ["Mg", "3g", 0.7561, 0, 0.5], ["Rh", "1a", 0, 0, 0], ["Rh", "2d", "1/3", "2/3", 0.5]], "relaxed_in": "r²SCAN", "starting_structure": "a calculated one from the Alexandria database"}, "values": {"plasma_frequency_eV": 3.15, "rms_fermi_velocity_1e5_m_per_s": 4.37, "resistivity_times_mean_free_path_1e-16_ohm_m2": 22.9, "lowest_plasma_frequency_eV": 3.12, "highest_plasma_frequency_eV": 3.19, "resistivity_times_mean_free_path_along_best_axis_1e-16_ohm_m2": 22.6, "resistivity_times_mean_free_path_along_worst_axis_1e-16_ohm_m2": 23.5}, "ground_state": {"method": "r²SCAN", "program": "dft", "energy_above_hull_meV_per_atom": 20, "magnetic_order": "none"}, "notes_on_the_results": {"notes": ["The plasma frequency is 3.12 eV in the ab plane and 3.19 along c, with a root mean square of 3.15. On their own k-mesh, these sums have 0.41 states per eV and atom at the Fermi level.", "The resistivity times λ is 22.6 × 10⁻¹⁶ Ω m² in the ab plane and 23.5 along c, with a harmonic mean of 22.9.", "The remaining notes are on the crystal's structure and ground state.", "Another structure of this formula, one from OQMD in space group Pnma, lies 13 meV per atom below the crystal."]}, "run_times": {"this_property": ["r²SCAN single point with band energies, 2 runs (9 atoms, 324 k-points): 21 s (bands at 48 k-points) and 30 s (bands at 96 k-points) on 4 vCPUs (AMD EPYC).", "r²SCAN single point with band energies, 3 runs (9 atoms, 324 k-points): from 14 s (bands at 252 k-points) to 20 s (bands at 320 k-points) on 16 vCPUs (AMD EPYC), summing to 51 s.", "BoltzTraP2, band interpolation and Boltzmann transport, 3 runs (9 atoms, 5 bands): from 4 s (96 irreducible k-points) to 5 s (252 irreducible k-points) on 4 vCPUs (AMD EPYC), summing to 14 s.", "Together these used 18 vCPU-minutes."]}}